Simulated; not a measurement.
{"formula": "CaYbGe2N4", "space_group": "I-4", "property": "refractive index and optical absorption", "method": {"name": "r²SCAN with spin–orbit coupling, by independent particles, with the shift that would give HSE06's gap without the coupling, and without excitons, local fields or phonons", "program": "dft"}, "notes": ["Optical spectrum by independent particles, in the DFT code with r²SCAN and spin–orbit coupling, on the structure that r²SCAN relaxed, without excitons, local fields or phonons. Each transition is smeared by 0.1 eV, which limits how well an onset is placed.", "The remaining notes are on the crystal's structure and ground state.", "r²SCAN binds trivalent Yb too weakly, by about 0.6 eV for each Yb atom beyond its usual error, and divalent YbCl₂ by 0.4, in our tests against measurement.", "r²SCAN puts ytterbium's filled 4f states too high, so the real gap may be much wider than r²SCAN's.", "With spin–orbit coupling a gap in r²SCAN is usually too narrow, so it needn't be nearer the real one than the gap without."], "caution": "Some of these results are doubtful; see the notes after them.", "structure": {"cell": {"a": 5.414, "c": 7.187}, "sites": [["Ca", "2a", 0, 0, 0], ["Yb", "2c", 0, 0.5, 0.25], ["Ge", "2b", 0, 0, 0.5], ["Ge", "2d", 0, 0.5, 0.75], ["N", "8g", 0.1713, 0.2499, 0.6248]], "relaxed_in": "r²SCAN", "starting_structure": "a calculated one from the Open Quantum Materials Database"}, "values": {"refractive_index_at_589_nm": null, "onset_of_direct_absorption_at_1_per_μm_eV": null}, "ground_state": {"method": "r²SCAN", "program": "dft", "energy_above_hull_meV_per_atom": 54, "magnetic_order": "none"}, "notes_on_the_results": {"notes": ["Since the unshifted direct gap with the coupling is so narrow, none of the figures in these notes is given as a value.", "Every transition is moved up by 1.78 eV, which without the coupling would make the least direct gap 2.07 eV, as in HSE06. The coupling narrows r²SCAN's least direct gap by 0.26 eV, to 0.03 eV, which the shift makes 1.81 eV. It narrows r²SCAN's band gap by 0.24 eV, and the same change turns the 2.05 eV in HSE06 into 1.81 eV.", "Averaged over polarisations, absorption reaches 1 per μm (10⁴ cm⁻¹) at 1.81 eV, which is at the band gap of 1.81 eV, and 10 per μm at 2.05 eV. At 589 nm (2.10 eV) it is 17 per μm. The value at 589 nm is rough: near that height above the edge, a sum on this k-mesh without the coupling is up to 40% off the converged absorption. The absorption that is given below without the coupling is the converged one.", "The polarisations' onsets lie close together: their spread, from where one reaches 1 per μm to where all do, is 0.01 eV.", "Up to 9 eV, the mean ε₂, smoothed by 0.1 eV, has 5 peaks, of which the lowest in energy and the most prominent are 4.3 at 2.2 eV, 3.5 at 2.9 eV, 8.1 at 7.3 eV and 8.5 at 8.5 eV.", "With the ions held, the mean permittivity is 6.01 in the static limit, for a long-wave index of 2.45 and a birefringence of 0.058. At 589 nm the mean refractive index is 3.11 (3.05 across c and 3.24 along c), with a birefringence of 0.193. That photon's energy lies above the direct gap, so the index there is the real part of a complex one, and can change fast with the wavelength. The mean index doesn't rise from 656 nm to 486, where it is 2.86 and 2.36, so it has no Abbe number.", "Sunlight (AM1.5G) offers 19.5 mA/cm² above the band gap of 1.81 eV, of which a film 500 nm thick on a mirror, with no reflection at its front, absorbs 19.3. With only the radiative loss of a perfect absorber with that gap, the film's efficiency would be 26.7%.", "Without the coupling, by the same functional and shift, absorption would reach 1 per μm at 2.23 eV, which is 0.18 eV above its band gap of 2.05 eV; the spread between polarisations would be 0.08 eV; at 589 nm the absorption would be 0.64 per μm and the index 2.48; the film's efficiency would be 17.0%.", "The shift exceeds the unshifted direct gap with the coupling, so the strength of the absorption near the edge is uncertain. With the coupling the unshifted direct gap is under 0.15 eV. In this sum one k-point at so narrow a gap stands for its whole cell of the mesh, or is missed, so the absorption near the edge and the permittivity can be out several times over. r²SCAN misplaces the f levels of Yb, so the transitions from or to them are unreliable.", "The remaining notes are on the crystal's structure and ground state.", "Spin–orbit coupling takes the ground state's density of states at the Fermi level from 0.00 to 0.93 per eV per atom."], "on_the_method": {"known_error": "Our tests don't cover a spectrum that fails its checks."}}, "run_times": {"this_property": ["r²SCAN single point (8 atoms, 108 k-points): 8 s on 4 vCPUs (Intel Xeon).", "HSE06 single point with band energies (8 atoms, 5×5×5 k-mesh, bands at 6 k-points): 52 s on 16 vCPUs (Intel Xeon).", "r²SCAN+SOC single point with band energies (8 atoms, 5×5×5 k-mesh, with a search for the band edges over many further k-points): 14 s on 16 vCPUs (Intel Xeon).", "r²SCAN+SOC ground state and band symmetries (8 atoms, 6×6×6 k-mesh): 42 s on 16 vCPUs (Intel Xeon).", "r²SCAN+SOC single point with independent-particle optics (8 atoms, 432 k-points, 11,664-point k-mesh for the optics, 68 empty bands): 22 min on 32 vCPUs (Intel Xeon).", "r²SCAN single point with independent-particle optics (8 atoms, 432 k-points, 11,664-point k-mesh for the optics, 75 bands): 72 s on 16 vCPUs (Intel Xeon).", "r²SCAN single point with independent-particle optics (8 atoms, 7×7×7 k-mesh, 75 bands, k·p interpolation between the k-points): 64 s on 4 vCPUs (Intel Xeon).", "Together these used 13 vCPU-hours."]}}